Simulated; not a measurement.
{"formula": "MnCl3", "space_group": "C2/c", "property": "band gap", "method": {"name": "HSE06, without phonons or spin–orbit coupling", "program": "dft", "known_error": "In our tests on 44 magnetic insulators of 3d metals, HSE06 missed the measured gap, mostly an edge of absorption, by 0.7 eV on average, and was usually too wide."}, "notes": ["Coordinates of k are in the reciprocal axes of the conventional cell.", "The remaining notes are on the crystal's structure and ground state.", "r²SCAN+U+rVV10 can choose the wrong magnetic order, or give one to a crystal that really has none."], "structure": {"cell": {"a": 6.373, "b": 10.108, "c": 11.527, "beta": 93.67}, "sites": [["Mn", "4e", 0, 0.0044, 0.25], ["Mn", "4e", 0, 0.6634, 0.25], ["Cl", "8f", 0.1371, 0.1661, 0.8689], ["Cl", "8f", 0.1612, 0.1579, 0.3683], ["Cl", "8f", 0.1611, 0.4898, 0.8683]], "relaxed_in": "r²SCAN+U+rVV10 (U = 1.7 eV on Mn)", "starting_structure": "a calculated one from the Open Quantum Materials Database"}, "values": {"band_gap_eV": 2.22, "gap_type": "direct", "valence_top_at": "zone-boundary point k = (0.5, 0.5, −0.5)", "conduction_bottom_at": "zone-boundary point k = (0.5, 0.5, −0.5)", "least_direct_gap_eV": 2.22, "sizes_of_the_largest_moments_within_atomic_spheres_μB": {"Mn": 3.7}}, "ground_state": {"method": "r²SCAN+U+rVV10", "program": "dft", "energy_above_hull_meV_per_atom": 0, "band_gap_eV": 1.12, "magnetic_order": "antiferromagnetic"}, "run_times": {"this_property": ["HSE06 single point with band energies (16 atoms, 24 k-points, bands at 3 k-points, spin-polarised): 91 s on 16 vCPUs (Intel Xeon)."]}}